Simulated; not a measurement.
{"step": "Si–Cl + H₂O → Si–OH + HCl", "site": "a dangling bond on Si, backed by three Si", "place": "0.5 Å into the Si from interface 2, the lower (001) face of Si under HfSiO₄", "stack": "HfSiO₄ on Si(001)", "series": ["water at one passivated site (at H126, a dangling bond on Si, backed by three Si) in a stack of HfSiO₄ on Si(001), by the passivant", "the step X–Cl + H₂O → X–OH + HCl (X is the site's own atom), at the dangling bonds in a stack of HfSiO₄ on Si(001)"], "model": "The clean cell has 234 atoms and is 10.9 × 10.9 Å in the plane. It repeats 17 Å of Si and 16 Å of amorphous HfSiO₄, with no vacuum. The cell is a periodic stack of 17 Å of Si(001), at its own r²SCAN lattice in the plane, and 16 Å of amorphous HfSiO₄, of about 5.5 g/cm³. The channel's two faces have 24 Si–O and 4 Si–H bonds, and 2 Si–Si between their own atoms. The film has just enough oxygen to close every shell. The learned potentials NEP89 and PET-MAD melted the film and cooled it over about 160 ps, with restraints that kept the faces' chosen bonds, the layers and a small dipole, and kept it from crystallising. It was chosen from several such quenches for a clean gap and a weak field in the channel, in r²SCAN. r²SCAN made and undid 24 defects in it, to let it settle, and relaxed its atoms and its period. A real interface has many local structures, and this is only one model.", "method": "Plane-wave PAW DFT in our DFT code, with waves that fade out about a cutoff of 510 eV and end at 561, the one k-point (¼, ¼, ¼) and 0.01 eV of Gaussian smearing. A model of springs sketched routes for this step, with its possible partners and the sides from which they meet. A learned potential followed those, and proposed 4 routes. The meta-GGA r²SCAN took a single point at each one's top, and relaxed the ends of each, with all atoms free in a fixed lattice. It ran a climbing-image nudged elastic band of five inner images on 2 of them, and the one with about the lowest top is given, with a preference for the named bonds and for low ends. The screened hybrid HSE06 then relaxed that route's ends and band again. The values in the double range-separated hybrid HISS are single points on HSE06's structures. The values in r²SCAN+rVV10 and the GGA RPBE are single points on r²SCAN's structures. The periodic images of each stage's fitted dipole are removed by this study's own model of layered dielectrics. Every functional's start, top and end were solved with a search for lower electronic states. This is one step at one site of one model, and another mechanism can be lower. The energies have no vibrations, tunnelling or temperature.", "known_errors": "Against 10 measured activation energies of H₂'s reaction with dangling bonds and of the H's loss, with zero-point terms, HSE06 was 0.35 eV off on average (16% of their size). That missed our marks, but beat predicting no change between like cases. The others' mean misses were: HISS 0.36 eV (17%), r²SCAN 0.39 eV (18%). At the Si and Ge of a channel, its barriers counted from H₂ in the gas were on average 0.33 eV too low (21%), and its energies to free an H atom 0.48 eV too high (18%). Some of the measured barriers count from H₂ dissolved in the oxide, which could move that first error by 0.1 eV (6%) either way. Those are all in Si, SiGe, SiC or SiO₂, and no other material's, passivant's or step's energy was checked. In 162 cases drawn at random, a wider search from another seed found a top over 0.1 eV lower in r²SCAN for 11, by up to 1.05 eV (65% of its barrier). In 124 cases, VASP's r²SCAN barrier on the same structures differed by 0.01 eV on average (0.9%). A site alone was relaxed once from the clean stack's structure, with no search for lower forms. ", "notes": ["In HSE06 the path from the end has to climb at least 0.52 eV out of a well past the top, which is more than its barrier. So no rate is given that way.", "In HSE06 the path passes a well of at least 0.52 eV, so it is more than one step, and only one of its tops was climbed.", "In r²SCAN the path from the end has to climb at least 0.51 eV out of a well past the top, which is more than its barrier. So no rate is given that way.", "In r²SCAN the path passes a well of at least 0.51 eV, so it is more than one step, and only one of its tops was climbed.", "The two paths differ in whether Hf145–O210 changes, so some of the functionals' spread may come from that."], "conventions": "The reaction energy is the end's less the start's. Each is this route's own local minimum, with the reactants or the products side by side, and their lowest form can lie well under it. Atoms keep their numbers in the clean stack, but for added ones and the site's own H, which follow those, and z runs across the layers. Each near atom is given in one periodic image, so a bond may cross the cell's edge. An IAO charge is an atom's charge in our DFT code's intrinsic atomic orbitals.", "bonds_in_HSE06": {"broken": ["Si8–Cl235", "Hf145–O236", "Hf225–O236", "O236–H238"], "formed": ["Si8–O236", "Hf145–O210", "Cl235–H238"]}, "barrier_eV": {"HSE06": 1.4, "HISS": 1.45, "r²SCAN": 1.47, "r²SCAN+rVV10": 1.49, "RPBE": 1.29}, "reverse_barrier_eV": {"HSE06": 0.08, "HISS": 0.07, "r²SCAN": 0.09, "r²SCAN+rVV10": 0.09, "RPBE": 0.1}, "reaction_energy_eV": {"HSE06": 1.32, "HISS": 1.38, "r²SCAN": 1.37, "r²SCAN+rVV10": 1.4, "RPBE": 1.18}, "eV over the neutral passivated site alone and H₂O in the gas": {"start": {"HSE06": -0.4, "HISS": -0.51, "r²SCAN": -0.7, "r²SCAN+rVV10": -0.94, "RPBE": 0.2}, "top": {"HSE06": 1.0, "HISS": 0.93, "r²SCAN": 0.77, "r²SCAN+rVV10": 0.55, "RPBE": 1.48}, "end": {"HSE06": 0.92, "HISS": 0.87, "r²SCAN": 0.68, "r²SCAN+rVV10": 0.45, "RPBE": 1.38}}, "agreement_of_the_functionals": {"spread_of_the_barrier": "0.20 eV, or 14% of HSE06's barrier", "all_give_the_reaction_energy_one_sign": true}, "paths": {"HSE06": {"distance_along_it_angstrom": [0.0, 2.17, 4.08, 6.24, 8.05, 9.95, 10.83], "uncorrected_energy_eV": [0.0, 0.34, 1.2, 0.88, 0.67, 1.39, 1.31], "lengths_angstrom": {"Si8–Cl235": [2.09, 2.1, 2.13, 2.9, 3.12, 3.15, 3.13], "Si8–O236": [4.0, 3.65, 2.6, 1.78, 1.77, 1.64, 1.64], "Hf145–O210": [3.03, 2.83, 2.57, 2.5, 2.61, 2.67, 2.72], "Hf145–O236": [2.6, 3.28, 3.42, 3.74, 3.9, 4.01, 4.02], "Hf225–O236": [2.29, 2.16, 3.29, 4.25, 5.09, 5.35, 5.51], "Cl235–H238": [3.65, 2.38, 2.31, 2.0, 1.78, 1.28, 1.3], "O236–H238": [0.99, 0.97, 0.96, 0.98, 1.03, 2.65, 3.51]}}, "r²SCAN": {"distance_along_it_angstrom": [0.0, 2.18, 4.2, 6.31, 8.02, 9.98, 10.96], "uncorrected_energy_eV": [0.0, 0.39, 1.29, 0.93, 0.78, 1.46, 1.36], "lengths_angstrom": {"Si8–Cl235": [2.1, 2.11, 2.15, 2.99, 3.12, 3.14, 3.12], "Si8–O236": [3.99, 3.62, 2.37, 1.76, 1.77, 1.64, 1.64], "Hf145–O236": [2.56, 3.26, 3.46, 3.76, 3.89, 4.0, 4.02], "Hf225–O236": [2.3, 2.17, 3.46, 4.32, 5.1, 5.4, 5.55], "Cl235–H238": [3.67, 2.43, 2.38, 1.98, 1.8, 1.29, 1.3], "O236–H238": [0.99, 0.97, 0.97, 0.99, 1.03, 2.66, 3.59]}}}, "hydrogen's_vibrations_in_r²SCAN": {"moving_atoms_with_all_others_held": ["H238"], "harmonic_modes_per_cm": {"start": [995, 1284, 3044], "top": ["237i", 367, 2814], "end": [306, 654, 2507]}, "zero_point_energy_to_add_eV": {"barrier": {"H": -0.133, "D": -0.094}, "reverse_barrier": {"H": -0.018, "D": -0.013}, "reaction_energy": {"H": -0.115, "D": -0.081}}}, "rates": {"about": "Estimates as (kT/h) exp(−barrier/kT), with any zero-point term above, and with no entropy or tunnelling. They are for atoms that already lie as at that end, so the supply of a reactant isn't in them. A barrier under 0.15 eV has none, nor has a path with no top between its ends, or an end that is held or that lies over a dip. The isotope ratio is from the harmonic partition functions of the modes above. An error of 0.1 eV is a factor of 18 at 125 °C, and of 6 at 400 °C.", "forward at 125 °C": {"log10_per_second": {"HSE06": -3.1, "HISS": -3.8, "r²SCAN": -4.0, "r²SCAN+rVV10": -4.3, "RPBE": -1.7}, "spread_in_decades": 2.6, "rate_over_that_with_D_for_every_moving_H": 2.8}, "forward at 400 °C": {"log10_per_second": {"HSE06": 3.7, "HISS": 3.3, "r²SCAN": 3.1, "r²SCAN+rVV10": 3.0, "RPBE": 4.5}, "spread_in_decades": 1.5, "rate_over_that_with_D_for_every_moving_H": 1.9}}, "electrons_in_HSE06": {"gap of Si, eV": 1.13, "start": {"iao_charges": {"Cl235": -0.27, "O236": -0.66, "H237": 0.39, "H238": 0.38, "Si8": 0.26}}, "top": {"iao_charges": {"Cl235": -0.12, "O236": -0.83, "H237": 0.39, "H238": 0.22, "Si8": 0.55}}, "end": {"iao_charges": {"Cl235": -0.17, "O236": -0.82, "H237": 0.39, "H238": 0.22, "Si8": 0.56}}}, "ends_in_HSE06": {"start": [{"atom": "Cl235", "bonds_angstrom": {"Si8": 2.093}}, {"atom": "O236", "bonds_angstrom": {"H237": 0.977, "H238": 0.99, "Hf225": 2.287, "Hf145": 2.605}, "bond_angles_degrees": [87.0, 104.4, 106.5, 108.4, 108.4, 137.8]}, {"atom": "H237", "bonds_angstrom": {"O236": 0.977}}, {"atom": "H238", "bonds_angstrom": {"O236": 0.99}}, {"atom": "Si8", "bonds_angstrom": {"Cl235": 2.093, "Si15": 2.327, "Si16": 2.337, "Si5": 2.433}, "bond_angles_degrees": [103.0, 106.4, 109.8, 110.9, 112.3, 114.3]}], "end": [{"atom": "Cl235", "bonds_angstrom": {"H238": 1.303}}, {"atom": "O236", "bonds_angstrom": {"H237": 0.968, "Si8": 1.638}, "bond_angles_degrees": [118.9]}, {"atom": "H237", "bonds_angstrom": {"O236": 0.968}}, {"atom": "H238", "bonds_angstrom": {"Cl235": 1.303}}, {"atom": "Si8", "bonds_angstrom": {"O236": 1.638, "Si16": 2.33, "Si5": 2.373, "Si15": 2.379}, "bond_angles_degrees": [100.2, 101.5, 102.1, 108.9, 116.4, 128.5]}]}, "near_atoms_in_HSE06_angstrom": {"start": {"H238": [-2.79, 0.93, -0.18], "Cl235": [0.82, 1.37, 0.12], "O125": [-2.02, -1.31, 0.19], "O236": [-2.28, 0.97, -1.02], "H237": [-1.36, 1.22, -0.78], "Si7": [-2.42, -0.74, 1.65], "O173": [1.79, -1.82, -1.24], "O200": [-0.7, -0.11, -2.99], "Si15": [-0.83, 0.44, 3.02], "O188": [-0.75, 2.5, -2.31], "Si8": [0.14, 2.23, 1.91], "Si140": [-0.04, 1.37, -3.19], "Hf225": [-2.27, -1.18, -1.79], "O159": [1.55, 1.34, -2.87], "O124": [0.2, -3.24, 0.36], "Si199": [0.59, -2.95, -1.18], "O130": [-0.69, -2.43, -2.02], "O116": [-3.52, 0.45, 1.24], "O121": [3.93, -0.29, 0.18], "Si14": [2.07, -2.2, 2.84], "Si3": [3.87, -1.14, 1.57], "O123": [-2.06, 3.75, -0.03], "Si5": [-1.63, 3.85, 1.53], "Hf145": [-2.51, 3.37, -2.01], "O176": [-4.38, -0.63, -1.86], "O234": [1.93, 3.92, -2.16], "Si16": [1.94, 3.21, 3.05], "O160": [-4.35, 2.6, -1.78], "Si23": [-2.16, 1.78, 4.42], "Hf179": [5.0, 0.62, -1.18], "Si4": [-4.65, 1.54, 1.81], "O122": [-5.4, 1.97, 0.41], "Si22": [0.58, 4.56, 4.4], "O210": [-4.46, 5.36, -0.83]}, "top, those over 0.1 Å from the start": {"H238": [0.0, 0.0, 0.0], "Cl235": [1.07, -0.24, 0.67], "O125": [-1.99, -0.91, 0.0], "O236": [0.68, 2.55, 0.25], "H237": [0.05, 2.64, -0.48], "Si7": [-2.43, -0.49, 1.54], "O173": [1.8, -1.97, -1.35], "O200": [-0.78, -0.21, -2.92], "Si15": [-0.8, 0.65, 2.87], "O188": [-0.99, 2.22, -1.95], "Si8": [0.14, 2.55, 1.79], "Si140": [-0.15, 1.28, -2.97], "Hf225": [-2.28, -1.35, -1.89], "O159": [1.44, 1.28, -2.63], "Si199": [0.59, -3.07, -1.2], "O130": [-0.7, -2.58, -2.05], "O116": [-3.68, 0.53, 1.18], "O121": [4.09, -0.33, 0.16], "O123": [-2.1, 3.89, 0.04], "Si5": [-1.71, 4.03, 1.62], "Hf145": [-2.61, 3.41, -1.87], "O176": [-4.33, -0.67, -1.97], "Si16": [1.94, 3.31, 3.06], "O160": [-4.33, 2.4, -1.61], "Si23": [-2.15, 1.88, 4.38], "Hf179": [5.13, 0.63, -1.17], "Si4": [-4.73, 1.63, 1.83], "O122": [-5.58, 2.05, 0.48], "Si22": [0.58, 4.66, 4.41], "O210": [-4.4, 5.17, -0.96]}, "end, those over 0.1 Å from the start": {"H238": [-0.24, -0.66, 0.28], "Cl235": [0.94, -0.13, 0.45], "O125": [-1.97, -0.96, 0.04], "O236": [0.75, 2.71, 0.28], "H237": [0.15, 2.64, -0.47], "Si7": [-2.46, -0.49, 1.56], "O173": [1.84, -2.02, -1.33], "O200": [-0.77, -0.22, -2.92], "Si15": [-0.8, 0.67, 2.85], "O188": [-0.95, 2.21, -1.93], "Si8": [0.15, 2.58, 1.8], "Si140": [-0.13, 1.27, -2.95], "Hf225": [-2.27, -1.36, -1.88], "O159": [1.47, 1.26, -2.64], "Si199": [0.61, -3.09, -1.21], "O130": [-0.68, -2.57, -2.04], "O116": [-3.69, 0.52, 1.16], "O123": [-2.1, 3.9, 0.05], "Si5": [-1.71, 4.03, 1.63], "Hf145": [-2.58, 3.39, -1.85], "O176": [-4.31, -0.68, -1.94], "Si16": [1.94, 3.33, 3.08], "O160": [-4.31, 2.41, -1.59], "Si23": [-2.15, 1.89, 4.38], "Hf179": [5.13, 0.62, -1.15], "Si4": [-4.73, 1.63, 1.83], "O122": [-5.59, 2.05, 0.49], "Si22": [0.58, 4.68, 4.42], "O210": [-4.4, 5.19, -0.93]}}, "other_routes_in_r²SCAN": ["Its top lies 0.51 eV under the given one's, and in it O236–H238 doesn't change as named, Si3–Cl235 also forms and Cl235–H238 doesn't change as named."], "run_times": ["r²SCAN relaxation in our DFT code (234 atoms): 97 s on 16 vCPUs (AMD EPYC).", "r²SCAN single point with a search for lower states in our DFT code, 2 runs (234 atoms): 191 to 202 s each on 16 vCPUs (AMD EPYC).", "sketches of the reaction's routes from a model of springs: 4 s on 2 vCPUs (AMD EPYC).", "searches for saddles and their ends with a learned potential, and not DFT (237 atoms): 86 s on one shared H100.", "r²SCAN single point in our DFT code, 4 runs (237 atoms): 48 to 96 s each on 16 vCPUs (AMD EPYC, Intel Xeon, Intel Xeon 6975P-C).", "r²SCAN relaxation of a reaction's end in our DFT code, 9 runs (234 to 237 atoms): 106 to 217 s each on 16 vCPUs (AMD EPYC, Intel Xeon, Intel Xeon 6975P-C).", "r²SCAN elastic band in our DFT code, 2 runs (237 atoms): 44 to 55 s each on one H100.", "r²SCAN single point with a search for lower states in our DFT code, 3 runs (237 atoms): 15 to 16 s each on one H100.", "HSE06 relaxation in our DFT code (234 atoms): 419 s on 16 vCPUs (AMD EPYC).", "HSE06 single point with a search for lower states in our DFT code (234 atoms): 46 s on one H200.", "HSE06 relaxation of a reaction's end in our DFT code, 3 runs (234 to 237 atoms): 18 to 20 s each on one H100.", "HSE06 elastic band in our DFT code (237 atoms): 137 s on one H100.", "HSE06 single point with a search for lower states in our DFT code, 4 runs (234 to 237 atoms): 49 to 50 s each on one H100.", "HISS single point with a search for lower states in our DFT code, 5 runs (234 to 237 atoms): 66 to 94 s each on one H100.", "RPBE single point with a search for lower states in our DFT code, 3 runs (237 atoms): 11 s each on one H100.", "RPBE single point with a search for lower states in our DFT code, 2 runs (234 atoms): 123 to 126 s each on 16 vCPUs (AMD EPYC).", "r²SCAN+rVV10 single point with a search for lower states in our DFT code, 3 runs (237 atoms): 12 s each on one H100.", "r²SCAN+rVV10 single point with a search for lower states in our DFT code, 2 runs (234 atoms): 135 to 193 s each on 16 vCPUs (AMD EPYC).", "r²SCAN displacements of hydrogen in our DFT code, 3 runs (237 atoms): 292 to 333 s each on 16 vCPUs (AMD EPYC 9755)."]}